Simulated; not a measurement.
{"property": "migration barrier, by several methods", "host": "SiC", "host_structure": "4H", "defect": "interstitial Zr", "charge": 4, "unpaired_electrons": 0, "definition": "The highest point of the lowest path that was found on which the guest can travel without end in at least one direction, counted from the defect's lowest form (a form is a relaxed local minimum), at a fixed charge and spin. As for diffusion in equilibrium, the path needn't pass through that form, though a guest that starts there has to get out of it first. The guest may take a host atom's site while that atom stays beside it (within 3.3 Å for the lowest form, unless the path has a lower one, and about 4.7 Å on the way, or 0.3 Å more in the larger cell). It leaves out the energy to form the defect, and any trapping at others. That path is r²SCAN's, for travel within the (0 0 1) plane. A rough first look in r²SCAN tried the charges +4, +3, +2, +1 and 0. This one was taken as the lowest of those over part of the gap. It needn't be the stable one at a given Fermi level.", "in_every_method": "The structures are r²SCAN's, in fixed supercells on the host's r²SCAN lattice, and the other methods' values are at those. A method shares the doubts of those that it builds on. There is no zero-point, thermal or spin–orbit term, and the two functionals have no added dispersion term. The values are for supercells with no spin polarisation, and a state with opposite moments on two parts of the defect can be lower. A charged cell has a uniform background, and no correction, which would nearly cancel in a barrier.", "check_against_measurements": "Only the two functionals were set against measurements of anything like this defect. The search can miss a lower form or path, which no later method would mend, and a measured barrier can include trapping or be along a harder direction.", "methods": [{"method": "r²SCAN", "program": "dft", "how": "Plane-wave PAW DFT, on the host's r²SCAN lattice, with the supercell fixed and all atoms free. Forms were relaxed from many starts and joined by climbing-image elastic bands, in r²SCAN at 420 eV, in 96 sites with one mean-value k-point. The search then went on from its low forms and hops in 400 sites with one mean-value k-point. In all it took 146 relaxations and 142 bands in r²SCAN. r²SCAN's barrier is from single points on the deciding structures, at 520 eV with 2×2×2 k-points. Those runs were made earlier, and aren't among the times below.", "known_error": "It missed 10 loosely measured barriers of interstitials, most in nitrides, by 0.43 eV on average (at worst 1.15 too low).", "barrier_eV": 1.76}, {"method": "HSE06", "program": "dft", "how": "r²SCAN's value, plus the change from r²SCAN to HSE06 in self-consistent single points, in 96 sites at 520 eV with one mean-value k-point.", "known_error": "With its own structures it did about as well as r²SCAN on those.", "barrier_eV": 1.85}, {"method": "RPA+ on r²SCAN's orbitals", "program": "dft", "how": "r²SCAN's value, plus the change from r²SCAN to exact exchange with random-phase correlation and a local short-range correction, evaluated once on r²SCAN's orbitals. That is for the whole cell of 96 sites at 500 eV, without the cores' correlation, at the one k-point (½, ½, 0).", "known_error": "It wasn't checked on this sort of defect, and was no nearer than r²SCAN to other guests' measured barriers. Another k-point moved its change by up to 0.24 eV in a test with a small gap, and by 0.03 or less in four others.", "barrier_eV": 2.0, "each_run_with_its_scf": ["10.8 minutes on 32 vCPUs, with 18 GiB", "11.9 minutes on 32 vCPUs, with 18 GiB"]}, {"method": "RPA+ on HSE06's orbitals", "program": "dft", "how": "HSE06's value, plus the change from HSE06 to exact exchange with random-phase correlation and a local short-range correction, evaluated once on HSE06's orbitals. That is for the whole cell of 96 sites at 500 eV, without the cores' correlation, at the one k-point (½, ½, 0).", "known_error": "It wasn't checked on this sort of defect, and was no nearer than r²SCAN to other guests' measured barriers. Other k-points moved its change by up to 0.05 eV in five hops in Si and Ge.", "barrier_eV": 1.99, "each_run_with_its_scf": ["11.1 minutes on 32 vCPUs, with 22 GiB", "12.1 minutes on 32 vCPUs, with 22 GiB"]}, {"method": "CCSD(T) embedded in RPA+", "program": "dft", "how": "The value in RPA+ on HSE06's orbitals, plus the change when coupled cluster with singles, doubles and perturbative triples replaces it for 64 electrons on and around 1 Zr, 1 Si and 7 C, in the same cell and at the same k-point. It keeps about 8 to 11 virtual natural orbitals for each occupied one, with an MP2 correction for more. The rest of the crystal stays in RPA+.", "known_error": "It wasn't checked on this sort of defect, and was no nearer than r²SCAN to other guests' measured barriers. A larger region or more virtual orbitals moved it by up to 0.03 eV in five simple closed-shell hops.", "barrier_eV": 2.01, "each_run_with_its_scf_and_rpa": ["45.0 minutes on 32 vCPUs, with 42 GiB", "40.5 minutes on 32 vCPUs, with 42 GiB"]}], "warnings_in_those_runs": {"correlation_precision": "With these settings, the correlated method runs partly below double precision."}, "structures": {"about": "r²SCAN's places in the smaller cell, in Å, of the atoms near the change, at the minimum and then at the saddle, where like atoms are paired by nearness. The saddle needn't lie beside the minimum, so the arrows needn't show a single hop, and an atom's periodic image may be nearer to the guest than the place that is shown. A star marks CCSD(T)'s region.", "unit_cell_ang": [[3.078, 0.0, 0.0], [-1.539, 2.665, 0.0], [0.0, 0.0, 10.077]], "supercell_ang": [[0.0, 0.0, 10.077], [0.0, 10.661, 0.0], [-9.233, -5.33, 0.0]], "atoms": ["Zr* 0.00 0.00 0.00 → 0.51 -0.21 -0.28", "Si* 1.74 -1.00 -1.28 → 1.55 -1.70 -2.20", "C* 3.21 -1.85 -1.73 → 3.23 -1.88 -1.75", "C* 0.00 -1.77 -1.68 → -0.18 -1.86 -1.76", "C* 1.53 0.89 -1.68 → 1.49 0.98 -1.78", "C* 1.61 -0.93 0.90 → 1.60 -0.93 1.21", "C* 1.55 -2.66 -4.17 → 1.53 -2.57 -4.01", "C* -1.61 -0.93 0.90 → -1.48 -0.90 0.82", "C* 0.00 1.86 0.91 → 0.04 1.75 0.82", "Si 3.12 -1.80 -3.62 → 3.30 -1.75 -3.70", "Si 0.00 -1.78 -3.61 → -0.22 -1.75 -3.73", "Si -1.74 -1.00 -1.28 → -1.77 -0.91 -1.12", "Si 0.00 2.01 -1.28 → -0.07 1.99 -1.18", "C -1.53 0.89 -1.68 → -1.56 0.90 -1.69", "Si 0.00 -1.96 1.63 → 0.00 -1.90 1.66", "Si 1.69 0.98 1.63 → 1.66 0.97 1.68", "Si -1.69 0.98 1.63 → -1.56 0.91 1.50", "Si 3.10 -3.59 -1.03 → 3.12 -3.61 -1.00", "C 1.55 -4.42 -1.67 → 1.52 -4.40 -1.64", "Si 0.00 -3.57 -1.03 → -0.07 -3.63 -0.99", "Si 4.66 -0.89 -1.03 → 4.62 -0.88 -1.01", "Si 1.54 0.89 -3.61 → 1.53 0.94 -3.62", "C 3.08 -0.01 -4.17 → 3.09 0.02 -4.17", "Si 1.55 -4.44 -3.56 → 1.53 -4.46 -3.52", "C 0.00 0.00 -4.18 → -0.04 0.03 -4.19", "Si 3.09 1.79 -1.03 → 3.05 1.77 -1.03", "Si 3.15 -1.82 1.52 → 3.15 -1.81 1.58"]}, "run_times": ["r²SCAN single point, in the DFT code, 2 runs (97 atoms): 7 s each on 16 vCPUs (AMD EPYC).", "HSE06 single point, in the DFT code, 2 runs (97 atoms): 30 to 35 s each on 16 vCPUs (AMD EPYC).", "RPA+ single point on r²SCAN's orbitals, in the DFT code, 2 runs (97 atoms): 651 to 715 s each on 32 vCPUs (AMD EPYC).", "RPA+ single point on HSE06's orbitals, in the DFT code, 2 runs (97 atoms): 669 to 726 s each on 32 vCPUs (AMD EPYC).", "CCSD(T) within RPA+ single point on HSE06's orbitals, in the DFT code, 2 runs (97 atoms): 2,428 to 2,699 s each on 32 vCPUs (AMD EPYC)."]}